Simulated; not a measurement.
{"formula": "CaSn(AsO4)2", "space_group": "C2/m", "property": "band gap under pressure", "method": {"name": "r²SCAN, from cells of slightly less and more volume with the shape and atoms relaxed, at 0 K", "program": "dft", "known_error": "In our tests of r²SCAN on nine mostly stiff crystals without moments, the gap's dE/d ln V was on average 1.0 eV from the measured one and its dE/dP 7 meV per GPa, though a soft crystal's error per GPa can be many times that."}, "notes": ["The slopes leave out spin–orbit coupling, which can change them.", "The remaining notes are on the crystal's structure and ground state.", "The gap in r²SCAN is typically 20 to 30% too narrow, by our tests."], "structure": {"cell": {"a": 8.125, "b": 5.541, "c": 7.226, "beta": 91.38}, "sites": [["Ca", "2a", 0, 0, 0], ["Sn", "2c", 0, 0, 0.5], ["As", "4i", 0.3638, 0, 0.7288], ["O", "4i", 0.2466, 0, 0.5331], ["O", "4i", 0.2788, 0, 0.9328], ["O", "8j", 0.0157, 0.2465, 0.2842]], "relaxed_in": "r²SCAN", "starting_structure": "a calculated one, made by putting other elements into a structure from the Materials Project or the Crystallography Open Database and relaxing it with the learned potential PET-OMat"}, "values": {"gap_slope_with_pressure_meV_per_GPa": 51.9, "gap_slope_with_log_volume_eV": -2.81, "least_direct_gap_slope_with_log_volume_eV": -3.03, "hydrostatic_bulk_modulus_GPa": 54.2}, "ground_state": {"method": "r²SCAN", "program": "dft", "energy_above_hull_meV_per_atom": 36, "band_gap_eV": 3.18, "band_gap_with_spin_orbit_eV": 3.18, "magnetic_order": "none"}, "notes_on_the_results": {"notes": ["With 2% less and more volume (steps of 0.02 in ln V), and the shape and atoms relaxed, the pressure changes by +1.12 and −1.04 GPa, which is a bulk modulus of 54.2 GPa. Each 1% of volume changes a by 0.61%, b by 0.06% and c by 0.32%, and the angles too.", "The r²SCAN gap changes by +59 meV when squeezed and by −54 meV when stretched, so dE/d ln V is −2.81 eV and dE/dP is 51.9 meV per GPa.", "The least direct gap changes by +63 meV when squeezed and by −58 meV when stretched, so its dE/d ln V is −3.03 eV and its dE/dP is 55.9 meV per GPa."]}, "run_times": {"this_property": ["r²SCAN relaxation in a fixed cell, 7 runs (12 atoms, 240 k-points): from 7 s (3 steps) to 16 s (6 steps) on 16 vCPUs (AMD EPYC), summing to 84 s.", "r²SCAN single point with band energies, 3 runs (12 atoms): from 12 s (60 k-points, bands at 42 k-points) to 12 s (64 k-points, bands at 53 k-points) on 4 vCPUs (AMD EPYC), summing to 36 s.", "Together these used 25 vCPU-minutes."]}}